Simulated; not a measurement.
{"formula": "PaSnSe3", "space_group": "P2_1/m", "property": "relaxed structure and formation energy", "method": {"name": "r²SCAN+rVV10", "program": "dft", "known_error": "On compounds of Pa to Cm in our tests, with or without rVV10, it missed over 50 measured formation enthalpies by 0.07 to 0.08 eV per atom and 147 volumes by 2.2% on average. Its competing phases and elements may have used any of our builds. Put on one zero, their energies agreed within 0.13 meV per atom in nine of ten, but about one magnetic run in fifty ended in another state."}, "notes": ["The values with spin–orbit coupling rest on a further run, with no atom moved and the spins started along c. All the others leave it out. With Pa to Cm we haven't tested the coupling's effect on the formation energy against measurement, and it can differ much between functionals and between programs.", "The hull is built from a list of measured and predicted phases of these elements, in the same method. Most of those were relaxed by a learned potential and then loosely by DFT, which in a few left the potential's cell as it was.", "In our tests the cohesive energies of Th to Cm missed by up to 1 eV per atom.", "A label such as Se1 counts that element's sites, in the structure's order.", "Our list of phases has no other structure of this formula, so none was compared.", "Few compounds of Pa have been made, so a missing competing phase is likelier than usual.", "A partly filled 5f shell has several states in r²SCAN, and a calculation can end in one that is up to 0.1 eV per atom above the lowest, with another gap and another ranking of the magnetic orders.", "The moments on protactinium are the spins alone, without the orbital moment, which opposes the spin and is usually as large or larger. The real moments on protactinium, and their order, may be quite different, or they may vanish.", "Protactinium has no stable isotope, so this crystal is radioactive.", "Its gap is called direct or indirect in the zone of the magnetic cell, which is twice as large as the crystal's primitive cell and folds its bands. r²SCAN puts the filled 5f levels of protactinium too high and the empty ones too low, so the real gap may be much wider than r²SCAN's.", "Its band edges weren't searched for again with spin–orbit coupling, so its gap with that may be too wide. Its two gaps alone don't show whether spin–orbit coupling has inverted the bands.", "With spin–orbit coupling a gap in r²SCAN+rVV10 is usually too narrow, unless the bands are inverted, so it needn't be nearer the real one than the gap without.", "r²SCAN+rVV10 can choose the wrong magnetic order, or give one to a crystal that really has none."], "values": {"formation_energy_eV_per_atom": -1.091, "energy_above_hull_meV_per_atom": 83, "cohesive_energy_eV_per_atom": 4.78, "band_gap_eV": 0.37, "gap_is_direct": false, "least_direct_gap_eV": 0.43, "density_g_per_cm3": 5.95, "volume_Å3_per_atom": 32.73, "magnetic_order": "antiferromagnetic", "kind_of_order_is_decided_in_this_method": true, "net_moment_μB_per_formula_unit": 0.0, "formation_energy_with_spin_orbit_eV_per_atom": -1.086, "band_gap_with_spin_orbit_eV": 0.22, "dimensions_of_bonding": 3, "is_polar": false, "nearest_neighbours_Å": {"Sn–Se": 2.74, "Pa–Se": 2.85}, "neighbours": {"Pa": "7 Se at 2.85 to 2.99 Å", "Sn": "4 Se (2 at 2.74, 1 at 2.86 and 1 at 3.10 Å) [SnSe₄, all to one side, with angles of 78, 83, 100 and 150°]", "Se1": "1 Sn at 2.86 Å and 3 Pa (2 at 2.91 and 1 at 2.97 Å)", "Se2": "3 Sn (2 at 2.74 and 1 at 3.10 Å) and 1 Pa at 2.99 Å", "Se3": "3 Pa (2 at 2.85 and 1 at 2.90 Å)"}, "lowest_mixture_of_other_formulas": [{"formula": "PaSe2", "space_group": "Pnma", "share_of_atoms": 0.6, "formation_energy_eV_per_atom": -1.637, "structure_is_by_analogy": true}, {"formula": "SnSe", "space_group": "Pnma", "share_of_atoms": 0.4, "formation_energy_eV_per_atom": -0.478, "structure_is_from": "the Materials Project"}], "energy_above_that_mixture_meV_per_atom": 83}, "structure": {"cell": {"a": 7.23, "b": 4.194, "c": 11.349, "beta": 108.04}, "sites": [["Pa", "2e", 0.2224, 0.25, 0.4176], ["Sn", "2e", 0.1831, 0.25, 0.8977], ["Se", "2e", 0.0717, 0.25, 0.6334], ["Se", "2e", 0.0734, 0.25, 0.1409], ["Se", "2e", 0.5538, 0.25, 0.6412]], "relaxed_in": "r²SCAN+rVV10", "before_relaxation": {"source": "a calculated one from the Alexandria database", "space_group": "P2_1/m", "cell": {"a": 7.239, "b": 4.191, "c": 11.466, "beta": 107.85}, "sites": [["Pa", "2e", 0.223, 0.25, 0.4242], ["Sn", "2e", 0.177, 0.25, 0.9009], ["Se", "2e", 0.07, 0.25, 0.6332], ["Se", "2e", 0.0845, 0.25, 0.1455], ["Se", "2e", 0.5553, 0.25, 0.6378]]}}, "notes_on_the_results": {"notes": ["DFT reaches this structure both by itself and after a learned potential has taken the relaxation's first steps. No distortion of lower symmetry was looked for, except any that an order of spins or orbitals brings, so the crystal may be unstable against one.", "Through its 7 Se, Pa shares edges with 6 Pa and 2 Sn, and corners with 2 Sn. Through its 4 Se, Sn shares edges with 2 Pa and 2 Sn, and corners with 2 Pa and 2 Sn (Sn–Se–Sn 100°).", "The formation energy is relative to tetragonal Pa, grey Sn and trigonal Se."]}, "run_times": {"relaxation_and_ground_state": ["The learned potential PET-MAD, first guess at the structure, which DFT may not use (10 atoms): 12 s on 4 vCPUs (Intel Xeon).", "r²SCAN+rVV10 single point (10 atoms, 36 k-points, spin-polarised): 28 s on 4 vCPUs (Intel Xeon).", "r²SCAN+rVV10 single point, 13 runs (light settings): from 6 s to 70 s (both of those: 10 atoms, 120 k-points, spin-polarised) on 16 vCPUs, summing to 5.9 min.", "r²SCAN+rVV10 relaxation, 6 runs (spin-polarised): from 23 s (10 atoms, 48 k-points, 5 steps) to 3.8 min (20 atoms, 75 k-points, 4 steps) on 16 vCPUs, summing to 8.6 min.", "r²SCAN+rVV10 single point (10 atoms, 36 k-points, spin-polarised): 90 s on 4 vCPUs (Intel Xeon).", "r²SCAN+rVV10 single point, 4 runs (spin-polarised, light settings): from 49 s (20 atoms, 60 k-points) to 1.7 min (10 atoms, 120 k-points) on 16 vCPUs (Intel Xeon), summing to 4.6 min.", "r²SCAN+rVV10 single point with band energies, 4 runs (20 atoms, spin-polarised): from 12 s (18 k-points, bands at 11 k-points) to 2.4 min (75 k-points, bands at 156 k-points) on 16 vCPUs, summing to 6.2 min.", "r²SCAN+rVV10+SOC single point with band energies (20 atoms, 18 k-points, bands at 11 k-points): 40 s on 16 vCPUs (AMD EPYC).", "Together these used 7.1 vCPU-hours."]}}